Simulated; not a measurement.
{"material": "amorphous Y₀.₈Be₀.₂O₁.₄ on Si", "family": "amorphous insulators on silicon, germanium and other cubic channels", "design": {"channel": "Si", "host": "Y", "guest": "Be", "share": 0.2, "nitrogen": 0}, "what": "one periodic stack of amorphous Y₀.₈Be₀.₂O₁.₄ and Si(001), with two interfaces", "formula": "Be10Y40O86Si88", "method": "A stack is periodic, with two abrupt interfaces on Si(001), and has no native oxide, interlayer, hydrogen or fixed charge. The insulator has just enough extra anions to take the electrons of the faces' cut bonds. The insulator was melted and quenched between the faces by the learned potential PET-MAD, with every mass set to 25 u, under restraints that keep the channel whole, its back bonds free of anions, the anions apart and the film unpolarised. Then r²SCAN relaxed it for up to about eight steps at one k-point, with the channel's inner planes held, and lined up the two sides by the potentials at their atoms. The insulator's edges are medians over 6 cells of the glass alone, which PET-MAD quenched and r²SCAN relaxed. They are from PBE0 with 1/ε∞ of exact exchange, in one snapshot of PET-MAD's zero-point and 300 K vibrations. The channel's edges are HSE06's at r²SCAN's lattice, with the valence edge raised as spin–orbit coupling raises r²SCAN's. The code is our DFT code, but for the channel's lattice and spin–orbit shift and the glass's ε∞, which are VASP's.", "check_against_measurements": {"summary": "This method failed its check, against internal photoemission from one group on 12 channels and photoemission from seven groups on silicon. Between channels, a change in the insulator's conduction edge over the channel's valence edge was 0.68 eV off (root mean square), where 0.5 was allowed and predicting no change gives 0.70. A change of insulator was 0.69 eV off for electrons, against 0.64, and 0.87 for holes, against 0.92. Without silica, both were about twice as far off as predicting no change. Against internal photoemission, the conduction edges of insulators other than silica lay 0.5 eV too low on silicon, on average, and 0.5 eV too high on germanium. Barriers for holes were 0.7 eV too high on average, and Al₂O₃'s and HfO₂'s on silicon 0.9 to 2.3 eV too high. Nine of the alloy channels weren't compared, SiGe among them. The channel's gap, which the barrier for electrons subtracts, is unchecked, as are the density, the permittivity and the bonds.", "properties": {}}, "caveats": ["The potential feels no long-range field, and it sets where the ions near the interface end up, and so the interface's dipole. Melting eight pairs again in r²SCAN moved their mean barriers by up to 0.7 eV, and the standard errors leave that out.", "A stack has a gap if r²SCAN gives it over 0.3 eV at its one k-point. The others are averaged in, and the mean is unsound if they are the majority.", "By our own rule, a cell is partly crystallised if its cations' strongest Bragg peak is over half a perfect crystal's. Glassy ones have 0.15 to 0.4 of it, and some lie between.", "The hybrid's gaps of these glasses can miss those of real films by about 2 eV either way. Silica's is 9.9 eV against a measured 8.9 (Afanas'ev and Stesmans, 2000)."], "against_photoemission": "This very pair wasn't compared. In the check's Y₂O₃ on Si, the insulator's conduction edge over the channel's valence edge is 0.13 eV below the median of 2 series of measurements (whose values span 0.4 eV), and the barrier for holes is 0.14 eV below the median of 2 series of measurements (whose values span 0.8 eV). This design may miss by another amount.", "this_stack": {"electron_barrier_ev": 1.757, "hole_barrier_ev": 3.149, "r2scan_gap_at_one_k_point_ev": 1.166}, "mean_of_all_stacks": {"electron_barrier_ev": 2.03, "hole_barrier_ev": 2.875, "percent_with_a_gap": 90.0}, "partly_crystallised": false, "strongest_bragg_peak_of_the_cations": 0.326, "mean_atom_of_the_channel_faces": {"bonds_to_insulator_anions": 2.0, "bonds_to_insulator_cations": 0.0, "bonds_along_the_face": 0.0, "share_with_under_four_bonds": 0.0}, "largest_force_left_ev_angstrom": 0.081, "quench_ps": 13.8, "structure_from_learned_potential": {"lattice_angstrom": [[10.88, 0.0, 0.0], [0.0, 10.88, 0.0], [0.0, 0.0, 31.635]], "sites_fractional": [["Si", 0.9944, 0.9701, 0.4271], ["Si", 0.2659, 0.2715, 0.435], ["Si", 0.9751, 0.5013, 0.4291], ["Si", 0.2763, 0.7708, 0.4279], ["Si", 0.4809, 0.9836, 0.4333], ["Si", 0.7831, 0.2787, 0.4364], ["Si", 0.4877, 0.4664, 0.4323], ["Si", 0.7746, 0.7695, 0.431], ["Si", 0.1273, 0.3842, 0.3909], ["Si", 0.3734, 0.1275, 0.3904], ["Si", 0.1312, 0.8682, 0.3829], ["Si", 0.386, 0.621, 0.3899], ["Si", 0.6294, 0.364, 0.3888], ["Si", 0.8815, 0.128, 0.392], ["Si", 0.6283, 0.8808, 0.3902], ["Si", 0.8666, 0.628, 0.3838], ["Si", 0.0049, 0.2526, 0.3466], ["Si", 0.2523, 0.0048, 0.344], ["Si", 0.9995, 0.747, 0.3422], ["Si", 0.2526, 0.5035, 0.3456], ["Si", 0.5, 0.2458, 0.345], ["Si", 0.7527, 0.0055, 0.3463], ["Si", 0.5065, 0.7508, 0.3458], ["Si", 0.7438, 0.4966, 0.3438], ["Si", 0.125, 0.125, 0.3009], ["Si", 0.375, 0.375, 0.3009], ["Si", 0.125, 0.625, 0.3009], ["Si", 0.375, 0.875, 0.3009], ["Si", 0.625, 0.125, 0.3009], ["Si", 0.875, 0.375, 0.3009], ["Si", 0.625, 0.625, 0.3009], ["Si", 0.875, 0.875, 0.3009], ["Si", 0.0, 0.0, 0.2579], ["Si", 0.25, 0.25, 0.2579], ["Si", 0.0, 0.5, 0.2579], ["Si", 0.25, 0.75, 0.2579], ["Si", 0.5, 0.0, 0.2579], ["Si", 0.75, 0.25, 0.2579], ["Si", 0.5, 0.5, 0.2579], ["Si", 0.75, 0.75, 0.2579], ["Si", 0.125, 0.375, 0.2149], ["Si", 0.375, 0.125, 0.2149], ["Si", 0.125, 0.875, 0.2149], ["Si", 0.375, 0.625, 0.2149], ["Si", 0.625, 0.375, 0.2149], ["Si", 0.875, 0.125, 0.2149], ["Si", 0.625, 0.875, 0.2149], ["Si", 0.875, 0.625, 0.2149], ["Si", 0.0, 0.25, 0.172], ["Si", 0.25, 0.0, 0.172], ["Si", 0.0, 0.75, 0.172], ["Si", 0.25, 0.5, 0.172], ["Si", 0.5, 0.25, 0.172], ["Si", 0.75, 0.0, 0.172], ["Si", 0.5, 0.75, 0.172], ["Si", 0.75, 0.5, 0.172], ["Si", 0.125, 0.125, 0.129], ["Si", 0.375, 0.375, 0.129], ["Si", 0.125, 0.625, 0.129], ["Si", 0.375, 0.875, 0.129], ["Si", 0.625, 0.125, 0.129], ["Si", 0.875, 0.375, 0.129], ["Si", 0.625, 0.625, 0.129], ["Si", 0.875, 0.875, 0.129], ["Si", 0.9999, 0.9983, 0.0851], ["Si", 0.2473, 0.2552, 0.0864], ["Si", 0.9914, 0.5046, 0.0858], ["Si", 0.2504, 0.7521, 0.0839], ["Si", 0.4934, 0.0026, 0.0865], ["Si", 0.7523, 0.2539, 0.0859], ["Si", 0.496, 0.503, 0.0854], ["Si", 0.7507, 0.7507, 0.0848], ["Si", 0.1141, 0.3768, 0.0447], ["Si", 0.3716, 0.1318, 0.0434], ["Si", 0.1246, 0.8774, 0.0399], ["Si", 0.3705, 0.6224, 0.0393], ["Si", 0.629, 0.3839, 0.044], ["Si", 0.8776, 0.1282, 0.0427], ["Si", 0.6127, 0.8715, 0.0445], ["Si", 0.8748, 0.6282, 0.0386], ["Si", 0.0206, 0.2355, 0.9976], ["Si", 0.2321, 0.0269, 0.9993], ["Si", 0.0189, 0.736, 0.9949], ["Si", 0.2173, 0.5124, 0.0005], ["Si", 0.518, 0.2438, 0.004], ["Si", 0.7201, 0.0218, 0.0084], ["Si", 0.513, 0.7322, 0.9966], ["Si", 0.7262, 0.5227, 0.9962], ["O", 0.6516, 0.1456, 0.556], ["O", 0.2076, 0.2291, 0.4799], ["O", 0.7958, 0.2664, 0.8759], ["O", 0.2935, 0.9772, 0.9573], ["O", 0.9529, 0.0062, 0.5506], ["O", 0.0347, 0.286, 0.5434], ["Be", 0.921, 0.89, 0.7939], ["O", 0.6573, 0.5204, 0.7694], ["O", 0.1942, 0.1084, 0.5966], ["O", 0.8079, 0.0327, 0.8793], ["O", 0.7326, 0.2234, 0.7782], ["Y", 0.4306, 0.1666, 0.8487], ["O", 0.7411, 0.237, 0.4832], ["O", 0.5102, 0.2735, 0.7965], ["O", 0.4525, 0.5329, 0.6874], ["O", 0.9639, 0.4709, 0.6113], ["O", 0.3972, 0.6826, 0.7675], ["O", 0.1055, 0.5979, 0.6767], ["O", 0.5317, 0.0334, 0.4771], ["Y", 0.6487, 0.5726, 0.7015], ["O", 0.0724, 0.3018, 0.6853], ["Y", 0.442, 0.5159, 0.6164], ["O", 0.6221, 0.6302, 0.9836], ["O", 0.0514, 0.8612, 0.8216], ["O", 0.0701, 0.821, 0.6289], ["O", 0.0944, 0.982, 0.7211], ["O", 0.6249, 0.1353, 0.9911], ["O", 0.4199, 0.9163, 0.692], ["O", 0.8182, 0.5258, 0.8471], ["Y", 0.3723, 0.8926, 0.902], ["Be", 0.39, 0.393, 0.9354], ["O", 0.938, 0.0381, 0.7862], ["Y", 0.4046, 0.1959, 0.6085], ["O", 0.7564, 0.7827, 0.906], ["Y", 0.1634, 0.2266, 0.908], ["Be", 0.9491, 0.9978, 0.7345], ["O", 0.1315, 0.2268, 0.7805], ["Y", 0.606, 0.8722, 0.6478], ["O", 0.1834, 0.7679, 0.7352], ["O", 0.1035, 0.3935, 0.8755], ["Y", 0.039, 0.7811, 0.4996], ["Be", 0.1985, 0.9087, 0.7415], ["O", 0.3058, 0.6922, 0.6081], ["O", 0.3646, 0.162, 0.6795], ["Y", 0.7, 0.3809, 0.8218], ["O", 0.7357, 0.7158, 0.476], ["Y", 0.0731, 0.2755, 0.6147], ["O", 0.0682, 0.9845, 0.4715], ["Y", 0.7472, 0.4352, 0.6111], ["O", 0.6331, 0.5968, 0.6264], ["Y", 0.5548, 0.9686, 0.5431], ["O", 0.1966, 0.8738, 0.5452], ["Y", 0.5771, 0.3099, 0.5264], ["O", 0.5431, 0.4774, 0.8507], ["Y", 0.4523, 0.4937, 0.7867], ["O", 0.4292, 0.5174, 0.5444], ["Y", 0.9569, 0.4847, 0.5324], ["O", 0.5189, 0.7903, 0.8618], ["O", 0.4182, 0.5284, 0.9157], ["O", 0.0611, 0.6162, 0.8074], ["O", 0.4813, 0.3029, 0.9593], ["O", 0.1329, 0.1371, 0.9829], ["O", 0.4997, 0.7737, 0.5284], ["Y", 0.126, 0.0473, 0.8172], ["O", 0.7619, 0.9731, 0.9618], ["Be", 0.6059, 0.1649, 0.7834], ["O", 0.6912, 0.8792, 0.5842], ["Y", 0.0201, 0.7869, 0.6945], ["Y", 0.862, 0.6163, 0.7864], ["O", 0.374, 0.8783, 0.4415], ["O", 0.9487, 0.8074, 0.9561], ["O", 0.0247, 0.1485, 0.8674], ["Y", 0.952, 0.7667, 0.8764], ["Y", 0.4775, 0.8692, 0.7551], ["O", 0.9474, 0.4268, 0.7634], ["Y", 0.6923, 0.1403, 0.9207], ["O", 0.882, 0.1038, 0.7075], ["O", 0.3729, 0.3757, 0.4509], ["O", 0.2178, 0.7211, 0.472], ["O", 0.5439, 0.0531, 0.8889], ["Y", 0.9218, 0.2214, 0.7599], ["O", 0.2703, 0.071, 0.8683], ["Y", 0.5879, 0.6426, 0.9015], ["Y", 0.6727, 0.9141, 0.8483], ["Y", 0.8863, 0.861, 0.5948], ["O", 0.2699, 0.4367, 0.75], ["O", 0.2849, 0.9386, 0.7799], ["O", 0.0106, 0.606, 0.9056], ["Y", 0.9562, 0.4691, 0.6933], ["O", 0.7652, 0.3931, 0.6806], ["Y", 0.9103, 0.4357, 0.9028], ["Be", 0.7851, 0.8007, 0.71], ["O", 0.5664, 0.0275, 0.7944], ["Be", 0.8135, 0.8507, 0.9436], ["O", 0.639, 0.7818, 0.7151], ["O", 0.815, 0.8474, 0.6621], ["Be", 0.4108, 0.4578, 0.871], ["O", 0.2679, 0.3694, 0.6053], ["O", 0.858, 0.2294, 0.6118], ["O", 0.7515, 0.456, 0.5423], ["Y", 0.2686, 0.3813, 0.5326], ["O", 0.5582, 0.3462, 0.6044], ["O", 0.9853, 0.2897, 0.9517], ["Y", 0.1293, 0.4277, 0.8065], ["O", 0.5681, 0.4906, 0.4744], ["O", 0.304, 0.5194, 0.8374], ["O", 0.823, 0.802, 0.8191], ["Be", 0.4535, 0.0526, 0.682], ["Y", 0.1058, 0.6262, 0.6064], ["O", 0.8857, 0.3886, 0.4473], ["O", 0.9994, 0.5822, 0.4719], ["O", 0.3996, 0.2318, 0.5406], ["Y", 0.3215, 0.6988, 0.5346], ["Y", 0.2052, 0.5694, 0.9018], ["O", 0.8969, 0.8584, 0.4441], ["Y", 0.626, 0.6244, 0.5218], ["O", 0.5916, 0.0678, 0.6684], ["O", 0.3593, 0.3194, 0.8883], ["O", 0.1287, 0.6297, 0.9819], ["Y", 0.8429, 0.1697, 0.5448], ["O", 0.1569, 0.5521, 0.5427], ["O", 0.8881, 0.8609, 0.742], ["O", 0.2519, 0.4278, 0.9588], ["O", 0.4374, 0.9848, 0.6002], ["O", 0.7638, 0.4723, 0.9503], ["Y", 0.231, 0.2504, 0.7205], ["Y", 0.2511, 0.9118, 0.6119], ["Y", 0.2831, 0.6069, 0.7111], ["Y", 0.1424, 0.0783, 0.5278], ["O", 0.951, 0.6992, 0.5567], ["O", 0.2326, 0.7614, 0.8795], ["Y", 0.752, 0.1847, 0.6683], ["Be", 0.8856, 0.1465, 0.8686], ["O", 0.4763, 0.778, 0.9498], ["Y", 0.2196, 0.7395, 0.8093], ["O", 0.8536, 0.6434, 0.7124]]}, "structure_after_r2scan": {"lattice_angstrom": [[10.88, 0.0, 0.0], [0.0, 10.88, 0.0], [0.0, 0.0, 31.635]], "sites_fractional": [["Si", 0.994, 0.9683, 0.4261], ["Si", 0.2653, 0.271, 0.4336], ["Si", 0.9745, 0.4997, 0.4279], ["Si", 0.2761, 0.7703, 0.427], ["Si", 0.4802, 0.983, 0.4324], ["Si", 0.7828, 0.2772, 0.4351], ["Si", 0.4872, 0.4652, 0.4311], ["Si", 0.7739, 0.7679, 0.4299], ["Si", 0.1271, 0.384, 0.3904], ["Si", 0.3729, 0.1269, 0.39], ["Si", 0.1306, 0.8675, 0.3823], ["Si", 0.3858, 0.6208, 0.3895], ["Si", 0.6289, 0.3632, 0.3882], ["Si", 0.8817, 0.1271, 0.3916], ["Si", 0.6278, 0.8806, 0.39], ["Si", 0.8659, 0.6268, 0.3832], ["Si", 0.0045, 0.2525, 0.3461], ["Si", 0.2523, 0.0042, 0.3436], ["Si", 0.9988, 0.7463, 0.3418], ["Si", 0.2528, 0.5031, 0.3452], ["Si", 0.4994, 0.2453, 0.3444], ["Si", 0.7525, 0.0046, 0.3459], ["Si", 0.5063, 0.7508, 0.3454], ["Si", 0.7434, 0.4958, 0.3432], ["Si", 0.125, 0.125, 0.3009], ["Si", 0.375, 0.375, 0.3009], ["Si", 0.125, 0.625, 0.3009], ["Si", 0.375, 0.875, 0.3009], ["Si", 0.625, 0.125, 0.3009], ["Si", 0.875, 0.375, 0.3009], ["Si", 0.625, 0.625, 0.3009], ["Si", 0.875, 0.875, 0.3009], ["Si", 0.0, 0.0, 0.2579], ["Si", 0.25, 0.25, 0.2579], ["Si", 0.0, 0.5, 0.2579], ["Si", 0.25, 0.75, 0.2579], ["Si", 0.5, 0.0, 0.2579], ["Si", 0.75, 0.25, 0.2579], ["Si", 0.5, 0.5, 0.2579], ["Si", 0.75, 0.75, 0.2579], ["Si", 0.125, 0.375, 0.2149], ["Si", 0.375, 0.125, 0.2149], ["Si", 0.125, 0.875, 0.2149], ["Si", 0.375, 0.625, 0.2149], ["Si", 0.625, 0.375, 0.2149], ["Si", 0.875, 0.125, 0.2149], ["Si", 0.625, 0.875, 0.2149], ["Si", 0.875, 0.625, 0.2149], ["Si", 0.0, 0.25, 0.172], ["Si", 0.25, 0.0, 0.172], ["Si", 0.0, 0.75, 0.172], ["Si", 0.25, 0.5, 0.172], ["Si", 0.5, 0.25, 0.172], ["Si", 0.75, 0.0, 0.172], ["Si", 0.5, 0.75, 0.172], ["Si", 0.75, 0.5, 0.172], ["Si", 0.125, 0.125, 0.129], ["Si", 0.375, 0.375, 0.129], ["Si", 0.125, 0.625, 0.129], ["Si", 0.375, 0.875, 0.129], ["Si", 0.625, 0.125, 0.129], ["Si", 0.875, 0.375, 0.129], ["Si", 0.625, 0.625, 0.129], ["Si", 0.875, 0.875, 0.129], ["Si", 0.0005, 0.9975, 0.085], ["Si", 0.2481, 0.2539, 0.0863], ["Si", 0.9917, 0.5038, 0.0858], ["Si", 0.2498, 0.7516, 0.0839], ["Si", 0.4936, 0.0022, 0.0865], ["Si", 0.7524, 0.2532, 0.0859], ["Si", 0.497, 0.5018, 0.0853], ["Si", 0.7508, 0.7497, 0.0846], ["Si", 0.1134, 0.3746, 0.0448], ["Si", 0.3719, 0.13, 0.0429], ["Si", 0.1242, 0.8758, 0.0393], ["Si", 0.3694, 0.6207, 0.0396], ["Si", 0.6289, 0.3817, 0.0435], ["Si", 0.8767, 0.1264, 0.0425], ["Si", 0.6117, 0.8699, 0.0445], ["Si", 0.874, 0.6261, 0.0382], ["Si", 0.0193, 0.2337, 0.9978], ["Si", 0.2319, 0.0258, 0.999], ["Si", 0.0189, 0.733, 0.9947], ["Si", 0.2163, 0.5102, 0.0006], ["Si", 0.5185, 0.2411, 0.0035], ["Si", 0.7204, 0.018, 0.0082], ["Si", 0.5114, 0.7303, 0.997], ["Si", 0.7249, 0.5211, 0.9956], ["O", 0.6519, 0.1417, 0.5552], ["O", 0.2078, 0.2278, 0.4787], ["O", 0.7929, 0.2593, 0.8758], ["O", 0.2899, 0.9796, 0.9557], ["O", 0.9521, 0.0031, 0.5499], ["O", 0.0337, 0.2828, 0.5423], ["Be", 0.9181, 0.8832, 0.7928], ["O", 0.6545, 0.5125, 0.7687], ["O", 0.1935, 0.1052, 0.5952], ["O", 0.8071, 0.0254, 0.8787], ["O", 0.7299, 0.2158, 0.7787], ["Y", 0.4276, 0.1635, 0.8496], ["O", 0.7413, 0.2348, 0.4821], ["O", 0.5064, 0.2645, 0.7958], ["O", 0.4508, 0.528, 0.6863], ["O", 0.9636, 0.4674, 0.61], ["O", 0.3947, 0.6772, 0.7667], ["O", 0.1039, 0.5933, 0.6755], ["O", 0.5301, 0.032, 0.4766], ["Y", 0.6474, 0.5648, 0.7008], ["O", 0.0757, 0.2989, 0.6835], ["Y", 0.4412, 0.512, 0.6153], ["O", 0.6203, 0.6287, 0.9836], ["O", 0.0489, 0.8555, 0.8201], ["O", 0.0688, 0.8167, 0.6278], ["O", 0.0907, 0.9745, 0.7201], ["O", 0.6256, 0.1322, 0.9905], ["O", 0.4193, 0.9088, 0.6897], ["O", 0.8192, 0.5144, 0.8454], ["Y", 0.3701, 0.8878, 0.902], ["Be", 0.3871, 0.3891, 0.9356], ["O", 0.9352, 0.0316, 0.785], ["Y", 0.4042, 0.1924, 0.607], ["O", 0.7559, 0.7775, 0.9054], ["Y", 0.1601, 0.2203, 0.908], ["Be", 0.9455, 0.9922, 0.7336], ["O", 0.1308, 0.2209, 0.7794], ["Y", 0.6064, 0.8635, 0.6466], ["O", 0.1799, 0.7609, 0.7345], ["O", 0.1012, 0.3876, 0.8753], ["Y", 0.0386, 0.7784, 0.4981], ["Be", 0.1944, 0.9016, 0.7409], ["O", 0.3052, 0.6883, 0.6066], ["O", 0.363, 0.1547, 0.6779], ["Y", 0.6958, 0.3734, 0.8219], ["O", 0.7355, 0.7152, 0.4754], ["Y", 0.0731, 0.2719, 0.6133], ["O", 0.0673, 0.9819, 0.4708], ["Y", 0.7464, 0.4312, 0.6102], ["O", 0.6321, 0.5922, 0.6262], ["Y", 0.5545, 0.9643, 0.5421], ["O", 0.1959, 0.8698, 0.5444], ["Y", 0.5781, 0.306, 0.525], ["O", 0.5403, 0.4718, 0.8504], ["Y", 0.4504, 0.4898, 0.7866], ["O", 0.4296, 0.5144, 0.5434], ["Y", 0.9565, 0.4819, 0.5311], ["O", 0.5168, 0.7835, 0.862], ["O", 0.4161, 0.5241, 0.9155], ["O", 0.0593, 0.6098, 0.8076], ["O", 0.4798, 0.2988, 0.9587], ["O", 0.132, 0.1363, 0.9829], ["O", 0.4987, 0.7702, 0.5272], ["Y", 0.1238, 0.0417, 0.8165], ["O", 0.7608, 0.9672, 0.9615], ["Be", 0.6026, 0.1561, 0.7832], ["O", 0.6904, 0.8727, 0.5831], ["Y", 0.0179, 0.7819, 0.6935], ["Y", 0.8611, 0.6082, 0.7858], ["O", 0.3727, 0.8783, 0.4409], ["O", 0.9491, 0.8021, 0.9551], ["O", 0.0217, 0.144, 0.8664], ["Y", 0.9522, 0.7611, 0.876], ["Y", 0.4748, 0.8638, 0.7535], ["O", 0.9489, 0.421, 0.7619], ["Y", 0.6912, 0.132, 0.9205], ["O", 0.88, 0.0999, 0.7065], ["O", 0.372, 0.3752, 0.4498], ["O", 0.2181, 0.7193, 0.4712], ["O", 0.5425, 0.0475, 0.888], ["Y", 0.9183, 0.2158, 0.7596], ["O", 0.2675, 0.0662, 0.8673], ["Y", 0.5861, 0.6377, 0.903], ["Y", 0.6711, 0.9062, 0.848], ["Y", 0.8859, 0.8567, 0.5935], ["O", 0.269, 0.432, 0.7496], ["O", 0.2817, 0.9322, 0.7788], ["O", 0.0076, 0.5996, 0.9051], ["Y", 0.9561, 0.4632, 0.692], ["O", 0.7644, 0.3867, 0.6796], ["Y", 0.9074, 0.4298, 0.9027], ["Be", 0.7836, 0.7919, 0.7089], ["O", 0.5657, 0.0181, 0.7932], ["Be", 0.8134, 0.845, 0.9432], ["O", 0.6373, 0.7738, 0.7137], ["O", 0.814, 0.8401, 0.6609], ["Be", 0.4085, 0.4541, 0.8709], ["O", 0.2687, 0.3657, 0.6037], ["O", 0.8574, 0.2266, 0.6104], ["O", 0.7508, 0.452, 0.5417], ["Y", 0.27, 0.3785, 0.531], ["O", 0.5579, 0.3426, 0.6033], ["O", 0.9832, 0.2858, 0.9514], ["Y", 0.1279, 0.4214, 0.8064], ["O", 0.5676, 0.4883, 0.4735], ["O", 0.3018, 0.5148, 0.8371], ["O", 0.8217, 0.7948, 0.8182], ["Be", 0.4526, 0.0452, 0.6796], ["Y", 0.1056, 0.6228, 0.6052], ["O", 0.8848, 0.3874, 0.4462], ["O", 0.9992, 0.5802, 0.4709], ["O", 0.4, 0.2288, 0.5393], ["Y", 0.3208, 0.696, 0.5336], ["Y", 0.2019, 0.5636, 0.9018], ["O", 0.8962, 0.8569, 0.4429], ["Y", 0.626, 0.6218, 0.5206], ["O", 0.5909, 0.0607, 0.6664], ["O", 0.3549, 0.3162, 0.8883], ["O", 0.1285, 0.627, 0.9811], ["Y", 0.8429, 0.1664, 0.5435], ["O", 0.1567, 0.5482, 0.5417], ["O", 0.8847, 0.8551, 0.7409], ["O", 0.2504, 0.4256, 0.9588], ["O", 0.4353, 0.9818, 0.5985], ["O", 0.7586, 0.4737, 0.9487], ["Y", 0.2314, 0.2457, 0.7197], ["Y", 0.2496, 0.9089, 0.6108], ["Y", 0.2813, 0.6013, 0.7104], ["Y", 0.1417, 0.0762, 0.5264], ["O", 0.951, 0.6955, 0.5554], ["O", 0.2285, 0.7568, 0.8792], ["Y", 0.7503, 0.1785, 0.6664], ["Be", 0.8826, 0.1408, 0.8683], ["O", 0.4735, 0.7744, 0.9499], ["Y", 0.2177, 0.7335, 0.8091], ["O", 0.8512, 0.6371, 0.7114]]}, "definitions": "The barrier for holes is the channel's valence edge less the insulator's, and that for electrons is the insulator's conduction edge less the channel's. By our own rule, the glass's valence edge passes over one filled level for every 20 anions, which in oxides usually puts it 0.2 to 0.7 eV under the highest, and with nitrogen can put it further. Its conduction edge passes over up to as many empty levels that are spread over fewer than ten atoms.", "run_times": ["r²SCAN and HSE06 on the channel's crystal in our DFT code (8 atoms): 26 s on 16 vCPUs (Intel Xeon).", "melt, quench and vibrations of the glass with PET-MAD, 6 runs (108 atoms): 1,020 to 1,304 s each on 4 vCPUs (Intel Xeon).", "r²SCAN relaxation of the glass in our DFT code, 6 runs (108 atoms): 261 to 373 s each on 16 vCPUs (Intel Xeon).", "levels of the glass in our DFT code, once with HSE06 and twice with dielectric-dependent PBE0, 6 runs (108 atoms): 363 to 672 s each on 16 vCPUs (AMD EPYC, Intel Xeon).", "melt and quench of the insulator on the channel with PET-MAD, 10 runs (224 atoms): 457 to 1,661 s each on 16 vCPUs (AMD EPYC, Intel Xeon).", "r²SCAN relaxation of the stack in our DFT code, 10 runs (224 atoms): 122 to 315 s each on 16 vCPUs (AMD EPYC, Intel Xeon)."]}